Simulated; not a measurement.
{"formula": "Li3(N2H4)(BH4)3", "space_group": "P2_1", "property": "band gap", "method": {"name": "HSE06, without phonons or spin–orbit coupling, but for the values that name the coupling", "program": "dft"}, "notes": ["Coordinates of k are in the reciprocal axes of the conventional cell."], "caution": "The crystal's structure or ground state is in some doubt; see the notes after the results.", "values": {"band_gap_eV": 7.57, "gap_type": "indirect", "valence_top_at": "zone-boundary point k = (0.5, 0, 0)", "conduction_bottom_at": "Γ", "least_direct_gap_eV": 7.69, "least_direct_gap_at": "Γ", "band_gap_with_spin_orbit_eV": 7.57}, "structure": {"cell": {"a": 7.466, "b": 6.889, "c": 7.644, "beta": 92.42}, "sites": [["Li", "2a", 0.0859, 0, 0.3126], ["Li", "2a", 0.2965, 0.4988, 0.2072], ["Li", "2a", 0.3015, 0.2614, 0.7359], ["B", "2a", 0.1191, 0.3188, 0.4322], ["B", "2a", 0.1425, 0.471, 0.9206], ["B", "2a", 0.3855, 0.8592, 0.2595], ["N", "2a", 0.3001, 0.9724, 0.8049], ["N", "2a", 0.4538, 0.8698, 0.7402], ["H", "2a", 0.0085, 0.9045, 0.0859], ["H", "2a", 0.0299, 0.829, 0.5098], ["H", "2a", 0.1004, 0.2897, 0.2745], ["H", "2a", 0.148, 0.6114, 0.0161], ["H", "2a", 0.1881, 0.5246, 0.7761], ["H", "2a", 0.1863, 0.8953, 0.7751], ["H", "2a", 0.2044, 0.4662, 0.4595], ["H", "2a", 0.1994, 0.1799, 0.4984], ["H", "2a", 0.2434, 0.343, 0.9755], ["H", "2a", 0.2704, 0.7711, 0.3363], ["H", "2a", 0.3241, 1.0073, 0.1942], ["H", "2a", 0.3149, 0.9682, 0.9379], ["H", "2a", 0.4424, 0.7576, 0.1434], ["H", "2a", 0.4392, 0.8718, 0.6072], ["H", "2a", 0.4469, 0.7268, 0.7739], ["H", "2a", 0.5052, 0.9047, 0.365]], "relaxed_in": "r²SCAN", "starting_structure": "a measured one from the Crystallography Open Database"}, "ground_state": {"method": "r²SCAN", "program": "dft", "energy_above_hull_meV_per_atom": 94, "band_gap_eV": 6.51, "magnetic_order": "none"}, "notes_on_the_results": {"notes": ["Spin–orbit coupling doesn't change the gap in r²SCAN on this structure, and so is taken not to change HSE06's.", "The remaining notes are on the crystal's structure and ground state.", "Its volume ends 6% smaller than in the measured structure from which it began, which is beyond the usual error."], "on_the_method": {"known_error": "In our tests on 19 crystals other than halides to which it gave over 6 eV, HSE06 missed the measured gap, mostly an edge of absorption, by 0.65 eV on average, and was usually too narrow."}}, "run_times": {"this_property": ["HSE06 single point with band energies (48 atoms, 3×3×3 k-mesh, bands at 8 k-points): 45 s on 16 vCPUs (AMD EPYC).", "r²SCAN+SOC single point with band energies (48 atoms, 24 k-points, with a search for the band edges over many further k-points): 57 s on 16 vCPUs (AMD EPYC).", "Together these used 27 vCPU-minutes.", "Of these, the runs added for a study of the band edges with spin–orbit coupling (methods run: r²SCAN+SOC) used 15 vCPU-minutes.", "A calculation may also rest on runs that weren't added for it."]}}